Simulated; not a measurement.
{"formula": "Sc2O3", "space_group": "C2/m", "property": "point defect", "of": {"defect": "Sc vacancy", "site": ["Sc", "4i", 0.1917, 0, 0.1365]}, "method": {"name": "HSE06 supercell at one k-point, with the atoms held where r²SCAN left them after a search in PBEsol, and corrected for its size", "program": "VASP 6.6.1, with our DFT code for the band gap and the permittivities, and pydefect 0.10.1 for the correction", "known_error": "This sort of defect wasn't checked systematically, but donors' levels deeper than 0.1 eV were 0.3 eV from measured ones on average, and anion vacancies' 0.5 eV; it binds localised holes less deeply than our study in r²SCAN, by up to 2 eV in the widest gaps."}, "notes": ["At a charge of −1 or above, the vacancy's holes can bond the anions around it in many ways. So further starting structures brought those anions together, or moved one towards the empty site. The most promising new structures, if any, were also relaxed in r²SCAN, and count where it finds them clearly lower. A still lower one isn't ruled out.", "Only the nearest neighbours are listed, so longer bonds may be left out.", "The remaining notes are on the crystal's structure and ground state.", "The gap in r²SCAN is typically 20 to 30% too narrow, by our tests."], "caution": "Some of these results are doubtful; see the notes after them.", "structure": {"cell": {"a": 13.244, "b": 3.192, "c": 7.995, "beta": 100.61}, "sites": [["Sc", "4i", 0.1358, 0, 0.4867], ["Sc", "4i", 0.1917, 0, 0.1365], ["Sc", "4i", 0.4689, 0, 0.184], ["O", "2a", 0, 0, 0], ["O", "4i", 0.033, 0, 0.6586], ["O", "4i", 0.2907, 0, 0.3785], ["O", "4i", 0.3263, 0, 0.0349], ["O", "4i", 0.3741, 0, 0.7206]], "relaxed_in": "r²SCAN", "starting_structure": "a calculated one from the Open Quantum Materials Database"}, "values": {"host_band_gap_eV": 5.23, "stable_charges": [3, 1, -3], "further_charges_may_be_stable": true, "transition_levels": [{"charges": "+3/+1", "above_valence_band_eV": 0.91, "below_conduction_band_eV": 4.31}, {"charges": "+1/-3", "above_valence_band_eV": 1.28, "below_conduction_band_eV": 3.95}]}, "ground_state": {"method": "r²SCAN", "program": "our DFT code", "energy_above_hull_meV_per_atom": 66, "magnetic_order": "none"}, "notes_on_the_results": {"notes": ["Charges from +3 to −3 were calculated, in a supercell of 75 atoms whose images lie 9.5 Å apart. There, at one mean-value k-point, away from Γ, VASP relaxed 62 defect structures with PBEsol, and then, with r²SCAN, the best at each charge that the defect held. A relaxation stops, often at its first step in the second functional, once it is predicted to gain under 4 meV more in the first or 8 meV in the second, and that gain is counted. One that runs out of steps may have up to 50 meV left. The size correction (after Kumagai and Oba) uses a static permittivity of 22 to 26 by axis. Of three sites it is on the one that is lowest at a charge of −3, by 0.24 and 0.58 eV in PBEsol. Its other charges were started only there, and on another site its levels may differ.", "VASP then ran HSE06 on eight of the defect's structures and on the perfect cell, with the atoms held. Those are the states that were stable in r²SCAN or might become so, and the hybrid hasn't tested any other charge. The valence-band top is the perfect cell's highest level, moved by r²SCAN's step from its k-point to the true top, and the gap of 5.2 eV is HSE06's by our DFT code.", "As the Fermi level rises through the gap, the defect's charge seems to go from +3 to +1, then −3. (+3/+1) lies 0.91 eV above the valence-band top and 4.31 eV below the conduction-band bottom. It takes more than one electron at once (negative U), and there the charge +2 lies 0.62 eV higher. (+1/−3) lies 1.28 eV above the valence-band top and 3.95 eV below the conduction-band bottom. It takes more than one electron at once (negative U), and there the charge 0 lies 0.57 eV higher, −1 lies 0.07 eV higher and −2 lies 0.13 eV higher.", "Counting from the valence-band top, the study from r²SCAN's energies, in the same gap, has (+3/+1) at 0.73 eV; (+1/−2) at 1.05 eV; (−2/−3) at 1.34 eV. That study's energy at a charge of −2 isn't plain r²SCAN's, whose self-interaction tends to spread a carrier. The trapped hole's energy is taken from its orbital, as calculated in the same structure without that carrier.", "At a charge of −3, its 6 nearest O (at first 2.09 to 2.23 Å away) move about 0.15 Å outwards. At a charge of +1, one O atom nearby moves 1.8 Å, into the empty site, and then has 2 O at 1.45 Å. At a charge of +3, one O atom nearby moves 1.8 Å, into the empty site, and then has 2 O at 1.45 Å, while one other O atom moves 1.0 Å, and 5 atoms have between them formed 3 O–O bonds of 1.45 to 1.49 Å.", "At a charge of +1, HSE06 leaves a force of 1.2 eV/Å, net of any in the perfect cell, on an atom, so that state might gain up to some tenths of an eV by relaxing. With self-interaction taken out, the study in r²SCAN traps a hole 1.34 eV from the valence-band top, at a charge of −2. Methods can differ by half an eV or more on such a carrier, even on one structure.", "The study in r²SCAN has these doubts, which the hybrid hasn't tested. A separate search, for the crystal's neutral vacancies, which our DFT code relaxed from a learned potential's guesses, found this defect lower, with a formation energy at the valence-band top of 4.94 eV at a charge of 0, though perhaps on another site. So a stable charge or a level may be missing or wrong here.", "HSE06 often makes so wide a gap too narrow, by a few tenths of an eV or, in the widest, by over 2 eV, so levels may lie further from one edge or both than is given, and one just inside the true gap may be missed.", "The remaining notes are on the crystal's structure and ground state.", "The crystal lies 66 meV per atom above another structure of this formula, a measured one (COD 4501808) in space group Ia-3."]}, "run_times": {"this_property": ["Our DFT code, r²SCAN single point (15 atoms, 60 k-points): 5 s on 4 vCPUs (Intel Xeon 6975P-C).", "Our DFT code, HSE06 single point with band energies (15 atoms, 36 k-points, bands at 4 k-points): 59 s on 16 vCPUs (AMD EPYC).", "Our DFT code, r²SCAN single point with band energies (15 atoms, 144 k-points, bands at 4 k-points): 13 s on 4 vCPUs (Intel Xeon 6975P-C).", "Our DFT code, r²SCAN DFPT Γ-point phonons, permittivity and Born charges with their ground state (15 atoms, 60 k-points, further k-points of its own for the field's response): 23 s on 16 vCPUs (AMD EPYC).", "pydefect, finite-size charge corrections, 83 runs: 2 to 4 s each on 4 vCPUs, summing to 3.2 min.", "Its runs, timed or not, include those on the perfect crystal, and the semilocal search for the defect's structures."]}}